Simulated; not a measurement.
{"material": "Hf0.5Zr0.5O2 with La on 6.25% of the cation sites and compensating vacancies on 1.56% of the O sites, as a (001) film at +2% biaxial strain", "wanted": "its permittivity, stiffness and piezoelectric constants", "series": ["Hf0.5Zr0.5O2 with 2 X on cation sites and 1 anion vacancy, in a cell of 32 formula units, as a (001) film at +2% strain: the element X changes", "Hf0.5Zr0.5O2 with 2 La on cation sites and 1 anion vacancy, in a cell of 32 formula units, as a (001) film: the strain changes", "Fluorite oxides with 2 La on cation sites and 1 anion vacancy, in a cell of 32 formula units, as a (001) film at +2% strain: the host changes", "Hf0.5Zr0.5O2 with 2n La on cation sites and n anion vacancies, in a cell of 32 formula units, as a (001) film at +2% strain: the number n changes"], "method": "Plane-wave PAW DFT in our DFT code, at 0 K, in a neutral periodic cell of 32 formula units, Hf15Zr15La2O63, with a smooth cutoff centred at 570 eV (510 in HSE06). Structures were searched with the learned potential PET-MAD, and relaxed on the forces of r²SCAN+rVV10. The cations are in one fixed quasi-random arrangement. Vacancies and guest anions are on the lowest sites that a search of each stress-free phase found. The search for the tetragonal phase leans against forms in which Hf and Zr lose their eighth bond, so such a form can lie lower. The film is a bulk cell with no surfaces, whose plane is held at this strain from the same composition's stress-free polar phase (positive is tensile). It can stretch and shear out of that plane. The other phases are clamped to that plane, each in the lowest of the orientations that fit it best. One that wasn't found may last in an orientation that fits less well. Values in r²SCAN, PBEsol and LDA are each relaxed again in that functional, on its own lattice. Gaps are between the last filled and the first empty level on four k-points that include Γ, after a search for lower electronic states, and HSE06's are on the r²SCAN+rVV10 structures. Optical permittivities and Born charges are by perturbation theory, on k-points that our DFT code refines. The ions' harmonic response, the stiffness and the Berry phases are by finite differences on the k-point (¼, ¼, ¼).", "definitions": "Permittivities are relative and at fixed strain, stiffnesses are at fixed field, and piezoelectric constants are the proper ones. All are those of one domain, with no part from moving walls, hopping defects or a change of phase. Axes 1, 2 and 3 are x, y and z, which lie along or near each cell's a, b and c. In the polar phase a is the long axis, and c points along the polarisation as counted from the fluorite structure. The tetragonal phase has a cell like the fluorite's, and its fourfold axis is that of its largest shift, which is usually a. d33f is along the normal of the film, with the plane across it clamped. A mean is a third of the trace. Stiffnesses are the slopes of the stress in the strained state, and C13 is that of σ3. The effective polar frequency is that at which one vibration with all the Born charges' strength would give the ions' part of the permittivity. The shifts are means along axis 3, for a field or a strain along it, and linearity is tested only there. Coordinations are Hoppe's effective ones.", "known_errors": ["Mean errors of r²SCAN+rVV10 against measurements at room temperature, with marks that were set beforehand: monoclinic and polar fluorites' static permittivity, 17% on 4 values (mark 25%); bulk yttria-stabilised zirconia's static permittivity, 21% on 4 values (mark 20%) and 44% on 1 change with doping, which misses; doped tetragonal and cubic films' static permittivity, 41% on 6 values (mark 25%), which misses; yttria-stabilised zirconia's optical permittivity, 9% on 1 value (mark 10%).", "For HfO2 and its alloys alone, the sizes were off by these amounts: static permittivity −31 to +145% (8 values).", "For ZrO2 and its alloys alone, the sizes were off by these amounts: static permittivity −11 to +27% (6 values); optical permittivity +9% (1 value).", "Laboratories differ by up to about half on these permittivities. Stiffnesses, piezoelectric constants, strained films and uncompensated vacancies weren't checked against measurements.", "Against denser k-meshes, in one or two doped cells, the semilocal permittivities, stiffnesses and e33 moved by 0.2% at most, and the shears' e by under 2%, but the one k-point splits tetragonal HfO2's two equal principal values by up to 6%.", "In 16 polar cells VASP, along our DFT code's patterns of shifts, differed on average by 2.9% in the ions' part of ε33, 3.7% in e33 and 0.6% in C33.", "In 3 doped hafnias, the standard deviation between two or three quasi-random arrangements was 0 to 2% in the monoclinic phase's mean static permittivity, 1 to 5% in the polar one's, 18 to 39% in the tetragonal one's and 7 to 43% in e33.", "In 5 doped zirconias, the standard deviation between two or three quasi-random arrangements was 0 to 1% in the monoclinic phase's mean static permittivity, 1 to 10% in the polar one's, 2 to 7% in the tetragonal one's and 3 to 32% in e33."], "phases": {"polar orthorhombic (Pca2₁)": {"mean_static_permittivity": {"r²SCAN+rVV10": 26.3, "r²SCAN": 27.7, "PBEsol": 27.9, "LDA": 25.7}, "static_permittivity_normal_to_the_film": {"r²SCAN+rVV10": 27.5, "r²SCAN": 29.2, "PBEsol": 28.6, "LDA": 26.3}, "static_permittivity_11_22_33": {"r²SCAN+rVV10": [22.4, 29.0, 27.5], "r²SCAN": [22.8, 31.2, 29.2], "PBEsol": [23.7, 31.3, 28.6], "LDA": [22.4, 28.4, 26.3]}, "mean_optical_permittivity": {"r²SCAN+rVV10": 4.84, "r²SCAN": 4.8, "PBEsol": 5.27, "LDA": 5.28}, "e33_C_per_m2": {"r²SCAN+rVV10": -2.12, "r²SCAN": -2.15, "PBEsol": -2.05, "LDA": -2.13}, "e31_C_per_m2": {"r²SCAN+rVV10": -2.98, "r²SCAN": -3.7, "PBEsol": -2.89, "LDA": -2.19}, "e32_C_per_m2": {"r²SCAN+rVV10": -2.08, "r²SCAN": -2.27, "PBEsol": -2.0, "LDA": -1.8}, "e15_C_per_m2": {"r²SCAN+rVV10": -0.66, "r²SCAN": -0.81, "PBEsol": -0.65, "LDA": -0.47}, "e24_C_per_m2": {"r²SCAN+rVV10": 0.4, "r²SCAN": 0.29, "PBEsol": 0.44, "LDA": 0.52}, "d33f_pm_per_V": {"r²SCAN+rVV10": -6.57, "r²SCAN": -6.76, "PBEsol": -6.55, "LDA": -6.57}, "C11_C22_C33_GPa": {"r²SCAN+rVV10": [231, 338, 331], "r²SCAN": [167, 327, 329], "PBEsol": [226, 327, 320], "LDA": [291, 350, 330]}, "C23_C13_C12_GPa": {"r²SCAN+rVV10": [104, 69, 70], "r²SCAN": [98, 48, 45], "PBEsol": [103, 71, 71], "LDA": [112, 94, 100]}, "C44_C55_C66_GPa": {"r²SCAN+rVV10": [81, 61, 91], "r²SCAN": [78, 46, 82], "PBEsol": [76, 56, 86], "LDA": [82, 71, 99]}, "gap_eV": {"r²SCAN+rVV10": 3.87, "r²SCAN": 3.93, "PBEsol": 3.43, "LDA": 3.39, "HSE06": 4.93}, "lattice_constants_A": {"r²SCAN+rVV10": [5.387, 5.167, 5.05], "r²SCAN": [5.404, 5.179, 5.07], "PBEsol": [5.377, 5.161, 5.041], "LDA": [5.33, 5.123, 4.992]}, "what_explains_them_in_r²SCAN+rVV10": {"angles_deg": [89.7, 90.0, 90.0], "volume_per_cation_site_A3": 35.14, "density_g_per_cm3": 7.873, "by_element": {"La": {"coordination": 6.6, "bond_A": 2.409, "bader_charge_e": 2.15, "mean_born_charge_e": 4.27, "shift_against_O_pm_per_MV_per_cm": 1.03, "shift_against_O_pm_per_percent_of_strain": -2.31}, "Hf": {"coordination": 6.5, "bond_A": 2.142, "bader_charge_e": 2.73, "mean_born_charge_e": 5.23, "shift_against_O_pm_per_MV_per_cm": 0.96, "shift_against_O_pm_per_percent_of_strain": -1.4}, "Zr": {"coordination": 6.4, "bond_A": 2.149, "bader_charge_e": 2.68, "mean_born_charge_e": 5.28, "shift_against_O_pm_per_MV_per_cm": 1.02, "shift_against_O_pm_per_percent_of_strain": -1.42}, "O": {"coordination": 3.2, "bond_A": 2.152, "bader_charge_e": -1.36, "mean_born_charge_e": -2.64}}, "mean_stress_in_the_plane_GPa": 7.5, "anions'_mean_polar_shift_A": 0.252, "vacancies'_and_guest_anions'_sites": [{"what": "anion vacancy", "bonded_sites": ["Hf", "La", "Zr"], "nearest_dopant_A": 2.1}], "effective_polar_frequency_per_cm": 274, "ions'_part_of_the_permittivity_33": {"linear": 22.7, "between fields of ±1 MV/cm": 22.8}, "with_the_ions_clamped": {"e33_C_per_m2": 0.56, "C33_GPa": 404}, "ions'_part_of_e33_C_per_m2": {"linear": -2.68, "between strains of ±0.5%": -2.68}}}, "tetragonal (P4₂/nmc)": {"not_found": "It distorted past our own limits for counting it as that phase. It ended 0.48 Å rms from the pure tetragonal phase, with 1 atom over 0.7 Å from its sites, and 16% of the way to the antipolar phase."}, "monoclinic (P2₁/c)": {"orientation": "It has its long axis (when stress-free) in the film's plane and its twofold axis in the film's plane.", "mean_static_permittivity": {"r²SCAN+rVV10": 19.8, "r²SCAN": 20.0, "PBEsol": 20.4, "LDA": 19.3}, "static_permittivity_normal_to_the_film": {"r²SCAN+rVV10": 23.0, "r²SCAN": 22.9, "PBEsol": 23.4, "LDA": 22.1}, "static_permittivity's_principal_values": {"r²SCAN+rVV10": [16.7, 19.6, 23.1], "r²SCAN": [17.0, 20.2, 22.9], "PBEsol": [17.3, 20.4, 23.4], "LDA": [16.3, 19.4, 22.2]}, "mean_optical_permittivity": {"r²SCAN+rVV10": 4.68, "r²SCAN": 4.66, "PBEsol": 5.08, "LDA": 5.09}, "gap_eV": {"r²SCAN+rVV10": 3.93, "r²SCAN": 4.0, "PBEsol": 3.46, "LDA": 3.4, "HSE06": 4.98}, "lattice_constants_A": {"r²SCAN+rVV10": [5.387, 5.167, 5.163], "r²SCAN": [5.404, 5.179, 5.177], "PBEsol": [5.377, 5.161, 5.161], "LDA": [5.33, 5.123, 5.119]}, "what_explains_them_in_r²SCAN+rVV10": {"angles_deg": [90.0, 99.1, 90.0], "volume_per_cation_site_A3": 35.48, "density_g_per_cm3": 7.799, "by_element": {"La": {"coordination": 6.1, "bond_A": 2.355, "bader_charge_e": 2.14, "mean_born_charge_e": 4.32, "shift_against_O_pm_per_MV_per_cm": 1.33}, "Hf": {"coordination": 6.6, "bond_A": 2.126, "bader_charge_e": 2.72, "mean_born_charge_e": 5.16, "shift_against_O_pm_per_MV_per_cm": 0.71}, "Zr": {"coordination": 6.5, "bond_A": 2.137, "bader_charge_e": 2.68, "mean_born_charge_e": 5.23, "shift_against_O_pm_per_MV_per_cm": 0.72}, "O": {"coordination": 3.3, "bond_A": 2.139, "bader_charge_e": -1.35, "mean_born_charge_e": -2.61}}, "mean_stress_in_the_plane_GPa": -0.3, "vacancies'_and_guest_anions'_sites": [{"what": "anion vacancy", "bonded_sites": ["Hf", "La", "Zr"], "nearest_dopant_A": 2.1}], "effective_polar_frequency_per_cm": 326, "ions'_part_of_the_permittivity_33": {"linear": 18.2, "between fields of ±1 MV/cm": 18.3}}}}, "changes": {"from": "Hf0.5Zr0.5O2 with La on 6.25% of the cation sites and compensating vacancies on 1.56% of the O sites, as a (001) film at 0% biaxial strain", "the polar phase's static permittivity normal to the film": {"r²SCAN+rVV10": 1.9, "r²SCAN": 2.8, "PBEsol": 2.1, "LDA": 1.3, "methods_agree_on_the_sign": "yes"}, "the polar phase's e33, in C/m²": {"r²SCAN+rVV10": -0.59, "r²SCAN": -0.76, "PBEsol": -0.59, "LDA": -0.47, "methods_agree_on_the_sign": "yes"}, "the polar phase's d33 with its plane clamped, in pm/V": {"r²SCAN+rVV10": -2.22, "r²SCAN": -2.85, "PBEsol": -2.29, "LDA": -1.87, "methods_agree_on_the_sign": "yes"}}, "r²SCAN+rVV10_structure_of_the_polar_phase": {"cell_A": [[10.773, 0.0, 0.0], [0.0, 10.335, 0.0], [-0.001, 0.051, 10.099]], "fractional_positions": {"La": "0.9947 0.9993 0.9968; 0.7545 0.5033 0.7523", "Hf": "0.9855 0.9912 0.4994; 0.0212 0.7543 0.2480; 0.9828 0.4926 0.4963; 0.0121 0.2596 0.7480; 0.7357 0.7603 0.4948; 0.7332 0.2560 0.4991; 0.4994 0.7634 0.7416; 0.5149 0.7561 0.2485; 0.4860 0.4901 0.0054; 0.4865 0.4884 0.5044; 0.5128 0.2516 0.7505; 0.2672 0.9920 0.2486; 0.2396 0.7525 0.9988; 0.2348 0.7570 0.4969; 0.2345 0.2618 0.0043", "Zr": "0.0203 0.7517 0.7438; 0.9902 0.4898 0.0011; 0.0160 0.2616 0.2546; 0.7656 0.9892 0.7428; 0.7650 0.9966 0.2576; 0.7407 0.7679 0.0210; 0.7647 0.4924 0.2475; 0.7324 0.2549 0.0003; 0.4854 0.9916 0.9986; 0.4832 0.9938 0.4976; 0.5145 0.2575 0.2513; 0.2597 0.9916 0.7510; 0.2650 0.4856 0.7474; 0.2685 0.4930 0.2535; 0.2333 0.2536 0.5001", "O": "0.8496 0.8429 0.8685; 0.8911 0.8569 0.6239; 0.8623 0.8619 0.3797; 0.8794 0.8462 0.1365; 0.9479 0.5906 0.8226; 0.8303 0.6024 0.5555; 0.9368 0.5895 0.3131; 0.8124 0.5869 0.0531; 0.8704 0.3414 0.8807; 0.8886 0.3565 0.6207; 0.8584 0.3610 0.3769; 0.8897 0.3653 0.1308; 0.9236 0.0914 0.7946; 0.8121 0.0856 0.5596; 0.9347 0.0931 0.3221; 0.8078 0.0982 0.0852; 0.6080 0.8567 0.8788; 0.6332 0.8839 0.6267; 0.6085 0.8868 0.3774; 0.6355 0.8980 0.1303; 0.5848 0.6435 0.5941; 0.6862 0.6619 0.3200; 0.5748 0.6524 0.0785; 0.6021 0.3754 0.8827; 0.6282 0.3759 0.6215; 0.6129 0.3939 0.3752; 0.6371 0.3894 0.1266; 0.6740 0.1423 0.8297; 0.5677 0.1490 0.5771; 0.6779 0.1583 0.3279; 0.5611 0.1558 0.0769; 0.3615 0.8561 0.8713; 0.3827 0.8580 0.6189; 0.3596 0.8573 0.3710; 0.3937 0.8574 0.1219; 0.4607 0.5928 0.8296; 0.3291 0.5973 0.5784; 0.4374 0.5952 0.3311; 0.3267 0.5938 0.0772; 0.3604 0.3603 0.8764; 0.3877 0.3559 0.6268; 0.3644 0.3604 0.3789; 0.3866 0.3567 0.1272; 0.4283 0.0880 0.8219; 0.3171 0.0926 0.5755; 0.4309 0.0921 0.3238; 0.3156 0.0896 0.0719; 0.1233 0.8732 0.8651; 0.1388 0.8904 0.6185; 0.1100 0.8892 0.3742; 0.1513 0.8784 0.1311; 0.1962 0.6471 0.8260; 0.0774 0.6513 0.5712; 0.1846 0.6556 0.3250; 0.0700 0.6589 0.0710; 0.1146 0.3855 0.8767; 0.1377 0.3885 0.6270; 0.1132 0.3915 0.3779; 0.1433 0.4040 0.1265; 0.1726 0.1479 0.8344; 0.0675 0.1562 0.5720; 0.1848 0.1546 0.3257; 0.0756 0.1810 0.0842"}}, "run_times": ["one phase's search with PET-MAD, and its r²SCAN+rVV10 relaxations in our DFT code, 6 runs (95 atoms): 694 to 3,458 s each on 4 vCPUs (AMD EPYC).", "one phase's r²SCAN+rVV10 relaxations in our DFT code as a clamped film, with starts and steps from PET-MAD, 3 runs (95 atoms): 149 to 329 s each on 8 vCPUs (AMD EPYC 9755, Intel Xeon).", "r²SCAN+rVV10 relaxations and responses to fields and strains, for 2 phases, in our DFT code (95 atoms): 3,254 s on 16 vCPUs (AMD EPYC).", "the phases relaxed again in r²SCAN, in our DFT code, with steps from PET-MAD (95 atoms): 201 s on 8 vCPUs (AMD EPYC).", "r²SCAN relaxations and responses to fields and strains, for 2 phases, in our DFT code (95 atoms): 1,824 s on 16 vCPUs (Intel Xeon).", "the phases relaxed again in PBEsol, in our DFT code, with steps from PET-MAD (95 atoms): 146 s on 8 vCPUs (AMD EPYC).", "PBEsol relaxations and responses to fields and strains, for 2 phases, in our DFT code (95 atoms): 2,175 s on 16 vCPUs (AMD EPYC 9755).", "the phases relaxed again in LDA, in our DFT code, with steps from PET-MAD (95 atoms): 162 s on 8 vCPUs (AMD EPYC).", "LDA relaxations and responses to fields and strains, for 2 phases, in our DFT code (95 atoms): 734 s on 16 vCPUs (AMD EPYC).", "HSE06 single points in our DFT code, with a search for lower electronic states (95 atoms): 678 s on 16 vCPUs (Intel Xeon)."]}